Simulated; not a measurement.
{"formula": "Sr2Pt5Ge3", "space_group": "Ibam", "property": "relaxed structure and formation energy", "method": {"name": "r²SCAN", "program": "our DFT code", "known_error": "On alloys and other crystals with few anions or none in our tests, it missed measured formation enthalpies by 0.05 eV per atom and volumes by 1.5% on average. Its competing phases and elements may have used any of our builds. Put on one zero, their energies agreed within 0.13 meV per atom in nine of ten, but about one magnetic run in fifty ended in another state."}, "notes": ["A learned potential took the relaxation's first steps, and DFT finished it. No distortion of lower symmetry was looked for, except any that an order of spins or orbitals brings, so the crystal may be unstable against one.", "The values with spin–orbit coupling rest on a further run, with no atom moved. All the others leave it out. In our tests on six compounds, our DFT code and VASP differed by 0.01 eV per atom on average in the coupling's effect on the formation energy.", "The hull is built from a list of measured and predicted phases of these elements, in the same method. Most of those were relaxed by a learned potential and then loosely by DFT, which in a few left the potential's cell as it was.", "In our tests the cohesive energies of 22 transition metals missed by 0.4 eV per atom on average, and a compound carries its elements' errors in proportion.", "The states at the Fermi level are averaged over about 0.1 eV.", "A label such as Pt1 counts that element's sites, in the structure's order.", "The formation energy is relative to fcc Sr (ferromagnetic in r²SCAN, unlike the real metal; the moments lower that metal by about 8 meV per Sr atom), fcc Pt and diamond Ge.", "Our list of phases has no other structure of this formula, so none was compared."], "values": {"formation_energy_eV_per_atom": -0.825, "energy_above_hull_meV_per_atom": 16, "cohesive_energy_eV_per_atom": 5.19, "band_gap_eV": 0.0, "states_at_fermi_level_per_eV_per_atom": 0.39, "unenhanced_sommerfeld_coefficient_mJ_per_K2_per_mol_of_atoms": 0.92, "density_g_per_cm3": 11.42, "volume_Å3_per_atom": 19.9, "magnetic_order": "none", "formation_energy_with_spin_orbit_eV_per_atom": -0.794, "band_gap_with_spin_orbit_eV": 0.0, "states_at_fermi_level_with_spin_orbit_per_eV_per_atom": 0.4, "dimensions_of_bonding": 3, "is_polar": false, "nearest_neighbours_Å": {"Pt–Ge": 2.46, "Sr–Pt": 3.18}, "neighbours": {"Sr": "11 Pt at 3.18 to 3.52 Å and 6 Ge at 3.32 to 3.51 Å [1 more Ge at 3.70 Å]", "Pt1": "4 Ge at 2.54 Å, 2 Pt at 2.84 Å and 4 Sr at 3.40 Å [2 more Pt at 3.29 Å]", "Pt2": "2 Ge at 2.47 Å (113° apart), 3 Pt (2 at 2.81 and 1 at 2.84 Å) and 4 Sr (2 at 3.18 and 2 at 3.38 Å) [2 more Pt at 3.29 Å]", "Pt3": "3 Ge (1 at 2.46 and 2 at 2.47 Å), 2 Pt at 2.81 Å and 5 Sr at 3.38 to 3.52 Å", "Ge1": "4 Pt at 2.47 Å, 2 Ge at 3.29 Å and 4 Sr at 3.32 Å", "Ge2": "5 Pt (1 at 2.46, 2 at 2.47 and 2 at 2.54 Å) and 4 Sr (1 at 3.33, 1 at 3.38 and 2 at 3.51 Å) [1 more Sr at 3.70 Å]"}, "lowest_mixture_of_other_formulas": [{"formula": "SrPt3Ge", "space_group": "Cmcm", "share_of_atoms": 0.5, "formation_energy_eV_per_atom": -0.825, "structure_is_by_analogy": true}, {"formula": "SrPt2Ge2", "space_group": "P2_1/c", "share_of_atoms": 0.5, "formation_energy_eV_per_atom": -0.858, "structure_is_by_analogy": true}], "energy_above_that_mixture_meV_per_atom": 16}, "structure": {"cell": {"a": 9.605, "b": 12.602, "c": 6.576}, "sites": [["Sr", "8j", 0.2444, 0.3671, 0], ["Pt", "4a", 0, 0, 0.25], ["Pt", "8g", 0, 0.2255, 0.25], ["Pt", "8j", 0.1154, 0.6168, 0], ["Ge", "4b", 0.5, 0, 0.25], ["Ge", "8j", 0.129, 0.1176, 0]], "relaxed_in": "r²SCAN", "before_relaxation": {"source": "a calculated one from the Alexandria database", "space_group": "Ibam", "cell": {"a": 9.78, "b": 12.779, "c": 6.523}, "sites": [["Sr", "8j", 0.2418, 0.3672, 0], ["Pt", "4a", 0, 0, 0.25], ["Pt", "8g", 0, 0.2241, 0.25], ["Pt", "8j", 0.1143, 0.6191, 0], ["Ge", "4b", 0.5, 0, 0.25], ["Ge", "8j", 0.1327, 0.1167, 0]]}}, "notes_on_the_results": {"notes": ["No lower state came from starting with parallel spins."]}, "run_times": {"relaxation_and_ground_state": ["The learned potential PET-MAD, first guess at the structure, which DFT may not use (20 atoms): 12 s on 4 vCPUs (AMD EPYC).", "Our DFT code, r²SCAN single point, 2 runs (20 atoms): 32 s (24 k-points, spin-polarised) and 39 s (96 k-points, light settings) on 4 vCPUs (Intel Xeon).", "Our DFT code, r²SCAN single point, 3 runs (20 atoms): from 13 s (96 k-points, spin-polarised, light settings) to 23 s (256 k-points) on 16 vCPUs, summing to 49 s.", "Our DFT code, r²SCAN relaxation, 2 runs (20 atoms, 96 k-points): 33 s (2 steps) and 67 s (11 steps) on 16 vCPUs (Intel Xeon).", "Our DFT code, r²SCAN single point with band energies (20 atoms, 144 k-points, bands at 102 k-points): 22 s on 16 vCPUs (AMD EPYC).", "Our DFT code, r²SCAN single point with density of states (20 atoms, 45 k-points, 360-point k-mesh for the density of states): 23 s on 16 vCPUs (Intel Xeon).", "Our DFT code, r²SCAN+SOC single point with density of states (20 atoms, 45 k-points, 360-point k-mesh for the density of states): 50 s on 16 vCPUs (AMD EPYC).", "Together these used 71 vCPU-minutes."]}}